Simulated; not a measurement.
{"formula": "Tm2S3", "space_group": "Ia-3", "property": "relaxed structure and ground state", "method": {"name": "r²SCAN", "program": "our DFT code", "in_general": "The crystal is relaxed with density functional theory in our DFT code, a plane-wave PAW code, using r²SCAN, a meta-GGA functional, with spin. DFT starts from a learned potential's guess (PET-MAD or PET-OMat) where that lies near the starting structure, and from the starting structure too where the guess goes far. A few collinear magnetic orders are tried wherever a moment survives, and the relaxation keeps the starting symmetry unless such an order lowers it. All this is at 0 K, for perfectly ordered crystals, without zero-point energy, spin–orbit coupling, a Hubbard U or long-range dispersion forces.", "caveats": ["Tm's empty 4f level may really lie below the conduction band, and narrow the gap.", "Holding 4f in the core leaves false steps in formation energy. Beyond La's own error against measurement, our sesquioxides in plain r²SCAN are bound too weakly by 0.4 eV for each Pr, 0.25 for Nd and 0.1 for Sm, and too strongly by up to 0.1 for Tb to Er and 0.2 for Tm.", "The steps are smaller in alloys. The energy above competing phases mostly cancels these steps. A frozen 4f shell overstates the lanthanides' contraction. In our r²SCAN tests against measured cells, insulators' volumes were typically 2% too large with Pr or Nd and 1 to 2% too small with Dy to Tm, against 0.5% too large with Y, La or Lu.", "Our PAW files hold the 4f electrons of Tm in the core, as those of a trivalent ion, so its 4f moments and levels are left out unless a method treats that shell by name."]}, "notes": ["Tm is calculated as trivalent, with its 4f electrons held in the core, so their moment and levels are left out. Its PAW file is pslibrary's, regenerated by Quantum ESPRESSO 7.5's atomic code with an added f projector that was set by agreement with VASP.", "Holding 4f in the core leaves false steps in formation energy. Beyond La's own error against measurement, our sesquioxides in plain r²SCAN are bound too weakly by 0.4 eV for each Pr, 0.25 for Nd and 0.1 for Sm, and too strongly by up to 0.1 for Tb to Er and 0.2 for Tm. Gd's and Lu's, with 4f in the valence, are 0.15 and 0.2 too weak on that scale. The steps are smaller in alloys. The energy above competing phases mostly cancels these steps. A frozen 4f shell overstates the lanthanides' contraction. In our r²SCAN tests against measured cells, insulators' volumes were typically 2% too large with Pr or Nd and 1 to 2% too small with Dy to Tm, against 0.5% too large with Y, La or Lu. Tm's empty 4f level may really lie below the conduction band, and narrow the gap."], "structure": {"cell": {"a": 12.488}, "sites": [["Tm", "8a", 0, 0, 0], ["Tm", "24d", 0.2981, 0, 0.25], ["S", "48e", 0.0892, 0.1434, 0.6335]], "relaxed_in": "r²SCAN", "starting_structure": "a measured one from the Crystallography Open Database", "before_relaxation": {"space_group": "Ia-3", "cell": {"a": 12.489}, "sites": [["Tm", "8a", 0, 0, 0], ["Tm", "24d", 0.2978, 0, 0.25], ["S", "48e", 0.0891, 0.1438, 0.6334]]}}, "values": {"volume_Å3_per_atom": 24.34, "density_g_per_cm3": 5.92, "band_gap_eV": 2.64, "least_direct_gap_eV": 2.64, "magnetic_order_without_4f_moments": "none"}, "measured": ["Measured at an unlisted temperature: a = 12.489 Å (Zhurnal Neorganicheskoi Khimii 35, 869, 1990; COD 1537163). The relaxed volume is the same. In the measured cell, the relaxed fractional coordinates put every atom within 0.01 Å of its measured place."], "notes_on_the_results": {"notes": ["Relaxed Tm₂S₃: space group Ia-3, 40 atoms in the primitive cell, 24.34 Å³ per atom, 5.92 g/cm³", "Neighbours: Tm1 has 6 S at 2.69 Å [TmS₆ octahedron, angles 83 to 97°]. Tm2 has 6 S (2 at 2.69, 2 at 2.70 and 2 at 2.71 Å). S has 4 Tm (2 at 2.69, 1 at 2.70 and 1 at 2.71 Å).", "Formation energy: −2.408 eV per atom, from hcp Tm (space group P6_3/mmc; taken without spin, though weak 5d moments would lower it by about 25 meV per atom) and orthorhombic S₈ (space group Fddd).", "Magnetism: no moments survive from a start with parallel spins. Tm's 4f moment is left out, since its 4f electrons are held in the core.", "Band gap (r²SCAN): 2.64 eV, direct, at Γ."]}, "run_times": {"this_calculation": ["The learned potential PET-OMat, first guess at the structure, which DFT may not use (40 atoms): 7 s on 4 vCPUs (Intel Xeon).", "Our DFT code, r²SCAN single point, 2 runs (40 atoms): 16 s (3×3×3 k-mesh, spin-polarised) and 17 s (4×4×4 k-mesh) on 16 vCPUs (AMD EPYC).", "Our DFT code, r²SCAN relaxation (40 atoms, 3×3×3 k-mesh, 4 steps): 17 s on 16 vCPUs (AMD EPYC).", "Our DFT code, r²SCAN single point with band energies, 2 runs (40 atoms, 3×3×3 k-mesh): 6 s (bands at 2 k-points) and 13 s (bands at 8 k-points) on 16 vCPUs (AMD EPYC).", "Together these used 19 vCPU-minutes."]}}